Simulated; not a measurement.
{"property": "hyperfine couplings of a paramagnetic defect, as ESR and ENDOR would see them", "host": "wurtzite ZnO", "formula": "ZnO", "defect": "Mo on a site of Zn", "symbol": "Mo_Zn", "charge": 3, "spin_S": "1/2", "method": "Every coupling is calculated by DFT, and not measured, in the plane-wave PAW program VASP 6.6.1 (a patched build), with the tensors as in Szász, Hornos, Marsman and Gali (Phys. Rev. B 88, 075202). Each is under its method's name: the screened hybrid HSE06; DD-PBE0, an unscreened hybrid with a share of 1/ε∞ = 0.229 of exact exchange (with ε∞ from r²SCAN in our DFT code); the meta-GGA r²SCAN; or the GGA PBEsol. With less exact exchange a trapped carrier tends to spread further. The cell has 140 sites, on r²SCAN's lattice from our DFT code, with one mean-value k-point, a cutoff of 400 eV and the PAW files Mo_sv_GW, O and Zn_GW. The starting structure and the spin came from an earlier search over sites, shapes and spins, in r²SCAN and HSE06 in our DFT code. HSE06 relaxed it at that spin, aiming at forces under 0.05 eV/Å. Each method was then made self-consistent at that one structure and spin, from HSE06's orbitals. To show the one k-point's error, which is probably smaller in the hybrids, PBEsol was also run on a 2×2×2 Monkhorst–Pack mesh. The contact term includes VASP's perturbative term for the core's polarisation at Mo and O, which VASP finds with a GGA's potential in every method. It leaves out the frozen core's polarisation at Zn. The calculation is scalar-relativistic, with no spin–orbit coupling, and so has no g shift and no orbital term. It has no vibrations either. Nuclear spins, moments and abundances are from EasySpin's table, after Stone (IAEA INDC(NDS)-0658 and 0650). For Zn the quadrupole moment is from Stone's later table (INDC(NDS)-0833).", "lab_check": "For transition-metal guests' own nuclei, the method missed its check against 28 measured couplings: HSE06's median error in a coupling's size was 39%, with 8 within 30%. DD-PBE0's was 39%, r²SCAN's 51% and PBEsol's 48%. Even the 16 d³ and d⁵ ions of V to Fe, which have little orbital moment, were all too small in size in HSE06, by 30 to 57%. The 5 d⁷ and d⁸ ions of Co, Ni and Cu, whose orbital term is left out, were all too large, by 15 to 216%. For nuclei other than transition-metal guests' own, the method passed its check against 73 measured couplings of 45 centres: HSE06's median error in a coupling's size was 7%, with 65 within 30%. DD-PBE0's was 7%, r²SCAN's 10% and PBEsol's 19%. HSE06's median error in 16 measured quadrupole couplings' sizes was 8%, and 58 of 71 centres had the point group of their source's model. Signs weren't checked, and many of the measured values were read from abstracts or from others' tables. Another 8 measured centres have no finished calculation.", "known_error": "In tests in HSE06 on a few centres, the largest coupling of the atom with the most spin changed by up to 7% in a cell twice as large (5 centres, in SiC, AlN, Si₃N₄ and HfO₂), by up to 3% with a higher cutoff and finer grids (9 centres), and by under 1% when relaxed further (10). In the first two of those tests, weaker couplings changed by up to 11% and 6%. All of those were at the Γ point. For five more centres in smaller cells of InGaZnO₄, In₂O₃ and ZnO, three of them at a mean-value point, the higher cutoff and finer grids changed none by over 4%. In narrower gaps the spin reaches further, and the errors are larger: for Se⁺ in Si, in PBEsol, 512 sites on a mesh changed the nearest Si's coupling by about 20%, and a weaker one by over a factor of two. Each PAW file was tested on a few small radicals or free ions, against all-electron X2C in PySCF in the same functional, with the coupling's operator by our own code. Each isotope below has VASP's error in a for the worst test with s-like spin, and for the worst with pure p or d spin, whose a comes from polarisation alone, where there was such a test. Those errors are percentages of the all-electron HSE06 value, and a positive one lies on the side away from zero. With p or d spin, much of r²SCAN's and PBEsol's difference from HSE06 in a is this error in the core's treatment, so b and the atoms' spins compare the functionals more fairly. The field gradients weren't tested in that way. Quadrupole couplings of B, Zn, Ga, Ge and In may be somewhat off. Searching 47 defects again, with three times the random moves, found a state that was over 0.1 eV lower at 5 of their 154 stable charges (3%), all in oxides.", "definitions": "Couplings are for H = S·A·I, with the state's whole spin S, and include the sign of the isotope's magnetic moment. The isotropic part a is the contact term. The axial part b is half of the dipolar principal value of largest size, so an axial tensor has a + 2b along its axis and a − b across it. At g = 2, 28.0 MHz splits a line by 1 mT. Vzz is the electric field gradient's principal value of largest size, and η is |Vxx − Vyy|/|Vzz|. In the methods other than HSE06, b and Vzz are from the principal values whose axes lie nearest to HSE06's. An atom's spin is the net spin, in electrons, of all the space that is nearer to it than to any other atom, so a vacancy's is shared among its neighbours. The parts by angular momentum are those within its PAW sphere, which misses much of a diffuse orbital and can take in some of a neighbour's. Places are in Å from the defect's middle. They and the axes are in the Cartesian frame of the primitive cell below. A small v is a vacancy.", "notes": ["Spin lies in the d shell of Mo. Except in high-spin d⁵ and octahedral d³, the missing orbital term can change its couplings by up to a factor of three, or even their sign."], "structure_in_HSE06": {"in_words": "One Mo lies on a 4-fold site of Zn, with 5 O at 1.79 to 2.16 Å. Of the host's other atoms, these have drawn apart: Zn–O from 1.98 to 3.25 Å.", "atoms_as_element_x_y_z_spin": ["Mo 0.00 0.00 0.00 0.79", "O 0.02 -1.78 -0.15 -0.01", "O -1.56 1.00 -0.22 0.05", "O 1.57 0.99 -0.23 0.05", "O 0.01 0.09 1.96 0.06", "O 0.00 0.05 -2.15 0.02"]}, "spin_on_all_atoms_by_element": {"HSE06": {"Mo": 0.79, "O": 0.18, "Zn": 0.03}, "DD-PBE0": {"Mo": 0.79, "O": 0.18, "Zn": 0.03}, "r²SCAN": {"Mo": 0.78, "O": 0.18, "Zn": 0.04}, "PBEsol": {"Mo": 0.73, "O": 0.21, "Zn": 0.06}, "PBEsol on the mesh": {"Mo": 0.73, "O": 0.21, "Zn": 0.05}}, "isotopes": {"⁹⁵Mo": {"I": "5/2", "γ/2π_MHz/T": -2.788, "Q_barn": -0.022, "natural_abundance_percent": 15.92, "tests_on_radicals": {"with pure d spin": {"all_electron_a_in_HSE06_MHz": 182, "VASP's_error_percent": {"HSE06": -7, "r²SCAN": -14, "PBEsol": -7}}}}, "¹⁷O": {"I": "5/2", "γ/2π_MHz/T": -5.774, "Q_barn": -0.0256, "natural_abundance_percent": 0.038, "tests_on_radicals": {"with s-like spin": {"all_electron_a_in_HSE06_MHz": -275, "VASP's_error_percent": {"HSE06": 3, "r²SCAN": 15, "PBEsol": 6}}, "with pure p spin": {"all_electron_a_in_HSE06_MHz": -58.8, "VASP's_error_percent": {"HSE06": 5, "r²SCAN": 69, "PBEsol": 19}}, "VASP's_error_in_b_in_HSE06_percent": 2}}, "⁶⁷Zn": {"I": "5/2", "γ/2π_MHz/T": 2.669, "Q_barn": 0.122, "natural_abundance_percent": 4.1, "tests_on_radicals": {"with s-like spin": {"all_electron_a_in_HSE06_MHz": 577, "VASP's_error_percent": {"HSE06": -2, "r²SCAN": -1, "PBEsol": 0}}, "VASP's_error_in_b_in_HSE06_percent": 3}}}, "about_the_shells": "No symmetry was imposed on the runs. The approximate point group has those of the crystal's operations that keep the nearby atoms within 0.07 Å (0.2 Å in a flexible network, if its bonds match), and the main spins and their couplings within 15%, in HSE06 or on a mesh if one was run. Spins and tensors are averaged over it, since the supercell and its k-point often have less symmetry than the defect. Where they split like nuclei by more than that, the group found is too low. A shell is the nuclei of one element that lie about as far from the defect's middle and whose principal values match within about 5% of the largest, by symmetry or by chance. Its values are their mean, and its place, neighbours and axis are those of one of them. Only the defect's own atoms, those with the most spin and the most strongly coupled are given, and none that lies nearly as close to the defect's image in the next cell. The values are for one frozen structure, whose spin can be gathered on fewer atoms than ESR finds. A real centre that hops or tunnels between like distortions shows their average, and one on another of the host's sites may differ.", "approximate_point_group": "Cs", "shells": [{"nucleus": "⁹⁵Mo", "count": 1, "role": "the defect's own and the one with the most spin in HSE06", "place_Å": "0.00 0.00 0.00", "neighbours": "5 O at 1.79 to 2.16 Å", "spin_on_each_atom": {"HSE06": 0.793, "DD-PBE0": 0.789, "r²SCAN": 0.78, "PBEsol": 0.73, "PBEsol on the mesh": 0.732}, "spin_in_its_sphere_in_HSE06": {"s": 0.003, "p": -0.002, "d": 0.74, "f": 0.001}, "isotropic_a_MHz": {"HSE06": 91.2, "DD-PBE0": 92.9, "r²SCAN": 83.9, "PBEsol": 61.8, "PBEsol on the mesh": 62.0}, "core's_part_of_a_in_HSE06_MHz": 18.6, "axial_b_MHz": {"HSE06": 34.8, "DD-PBE0": 34.6, "r²SCAN": 31.6, "PBEsol": 32.4, "PBEsol on the mesh": 32.5}, "principal_values_in_HSE06_MHz": [161, 57.5, 55.4], "axis_of_b_in_HSE06": "0.00 0.99 -0.16", "quadrupole_coupling_eQVzz/h_MHz": {"HSE06": -5.69, "DD-PBE0": -5.64, "r²SCAN": -5.05, "PBEsol": -4.93, "PBEsol on the mesh": -4.98}, "η_in_HSE06": 0.4}, {"nucleus": "¹⁷O", "count": 1, "place_Å": "0.01 0.09 1.96", "from_the_nearest_atom_with_the_most_spin_Å": 1.96, "neighbours": "1 Mo at 1.96 Å and 3 Zn at 2.09 to 2.13 Å", "spin_on_each_atom": {"HSE06": 0.059, "DD-PBE0": 0.059, "r²SCAN": 0.061, "PBEsol": 0.063, "PBEsol on the mesh": 0.064}, "spin_in_its_sphere_in_HSE06": {"p": 0.032}, "isotropic_a_MHz": {"HSE06": -2.11, "DD-PBE0": -1.96, "r²SCAN": -7.97, "PBEsol": 0.01, "PBEsol on the mesh": 0.04}, "core's_part_of_a_in_HSE06_MHz": 6.01, "axial_b_MHz": {"HSE06": -10.2, "DD-PBE0": -10.2, "r²SCAN": -9.84, "PBEsol": -9.38, "PBEsol on the mesh": -9.52}, "principal_values_in_HSE06_MHz": [-22.6, 9.21, 7.01], "axis_of_b_in_HSE06": "1.00 0.00 0.00", "quadrupole_coupling_eQVzz/h_MHz": {"HSE06": 1.63, "DD-PBE0": 1.6, "r²SCAN": 1.47, "PBEsol": 1.21, "PBEsol on the mesh": 1.24}, "η_in_HSE06": 0.39}, {"nucleus": "¹⁷O", "count": 2, "place_Å": "-1.56 1.00 -0.22", "from_the_nearest_atom_with_the_most_spin_Å": 1.86, "neighbours": "1 Mo at 1.86 Å and 3 Zn at 2.10 to 2.20 Å", "spin_on_each_atom": {"HSE06": 0.051, "DD-PBE0": 0.051, "r²SCAN": 0.051, "PBEsol": 0.054, "PBEsol on the mesh": 0.055}, "spin_in_its_sphere_in_HSE06": {"p": 0.025}, "isotropic_a_MHz": {"HSE06": -1.97, "DD-PBE0": -1.87, "r²SCAN": -6.29, "PBEsol": -0.56, "PBEsol on the mesh": -0.49}, "core's_part_of_a_in_HSE06_MHz": 4.88, "axial_b_MHz": {"HSE06": -9.67, "DD-PBE0": -9.63, "r²SCAN": -9.06, "PBEsol": -8.83, "PBEsol on the mesh": -8.89}, "principal_values_in_HSE06_MHz": [-21.3, 8.23, 7.18], "axis_of_b_in_HSE06": "-0.09 0.25 0.96", "quadrupole_coupling_eQVzz/h_MHz": {"HSE06": 2.78, "DD-PBE0": 2.76, "r²SCAN": 2.64, "PBEsol": 2.34, "PBEsol on the mesh": 2.34}, "η_in_HSE06": 0.46}, {"nucleus": "⁶⁷Zn", "count": 2, "place_Å": "-1.68 1.05 -2.41", "from_the_nearest_atom_with_the_most_spin_Å": 3.12, "neighbours": "4 O at 1.90 to 2.20 Å", "spin_on_each_atom": {"HSE06": 0.006, "DD-PBE0": 0.006, "r²SCAN": 0.007, "PBEsol": 0.009, "PBEsol on the mesh": 0.009}, "spin_in_its_sphere_in_HSE06": {"s": 0.004, "p": 0.002, "d": 0.001}, "isotropic_a_MHz": {"HSE06": 14.3, "DD-PBE0": 14.7, "r²SCAN": 18.6, "PBEsol": 23.2, "PBEsol on the mesh": 23.0}, "axial_b_MHz": {"HSE06": 0.4, "DD-PBE0": 0.41, "r²SCAN": 0.38, "PBEsol": 0.44, "PBEsol on the mesh": 0.45}, "principal_values_in_HSE06_MHz": [15.1, 13.9, 13.8], "axis_of_b_in_HSE06": "0.36 -0.24 0.90", "quadrupole_coupling_eQVzz/h_MHz": {"HSE06": 33.2, "DD-PBE0": 33.2, "r²SCAN": 32.5, "PBEsol": 32.2, "PBEsol on the mesh": 32.2}, "η_in_HSE06": 0.28}, {"nucleus": "⁶⁷Zn", "count": 2, "place_Å": "-1.63 1.02 2.87", "from_the_nearest_atom_with_the_most_spin_Å": 3.46, "neighbours": "4 O at 1.95 to 2.09 Å", "spin_on_each_atom": {"HSE06": 0.005, "DD-PBE0": 0.005, "r²SCAN": 0.007, "PBEsol": 0.009, "PBEsol on the mesh": 0.009}, "spin_in_its_sphere_in_HSE06": {"s": 0.002, "p": 0.002, "d": 0.001}, "isotropic_a_MHz": {"HSE06": 8.0, "DD-PBE0": 8.35, "r²SCAN": 12.0, "PBEsol": 16.1, "PBEsol on the mesh": 15.8}, "axial_b_MHz": {"HSE06": 0.6, "DD-PBE0": 0.62, "r²SCAN": 0.68, "PBEsol": 0.78, "PBEsol on the mesh": 0.79}, "principal_values_in_HSE06_MHz": [9.21, 7.45, 7.35], "axis_of_b_in_HSE06": "0.70 -0.53 -0.48", "quadrupole_coupling_eQVzz/h_MHz": {"HSE06": 15.2, "DD-PBE0": 15.2, "r²SCAN": 14.8, "PBEsol": 14.7, "PBEsol on the mesh": 14.7}, "η_in_HSE06": 0.18}, {"nucleus": "¹⁷O", "count": 1, "place_Å": "0.02 -1.78 -0.15", "from_the_nearest_atom_with_the_most_spin_Å": 1.79, "neighbours": "1 Mo at 1.79 Å and 2 Zn at 2.13 to 2.14 Å", "spin_on_each_atom": {"HSE06": -0.012, "DD-PBE0": -0.011, "r²SCAN": -0.012, "PBEsol": -0.003, "PBEsol on the mesh": -0.003}, "spin_in_its_sphere_in_HSE06": {"s": -0.001, "p": -0.026}, "isotropic_a_MHz": {"HSE06": 3.65, "DD-PBE0": 3.37, "r²SCAN": 3.17, "PBEsol": 1.88, "PBEsol on the mesh": 1.97}, "core's_part_of_a_in_HSE06_MHz": -4.3, "axial_b_MHz": {"HSE06": 2.0, "DD-PBE0": 1.96, "r²SCAN": 1.92, "PBEsol": 1.61, "PBEsol on the mesh": 1.62}, "principal_values_in_HSE06_MHz": [7.65, 2.92, 0.37], "axis_of_b_in_HSE06": "0.00 -0.17 0.99", "quadrupole_coupling_eQVzz/h_MHz": {"HSE06": -0.72, "DD-PBE0": -0.7, "r²SCAN": -0.62, "PBEsol": -0.5, "PBEsol on the mesh": -0.5}, "η_in_HSE06": 0.66}, {"nucleus": "¹⁷O", "count": 1, "place_Å": "0.00 0.05 -2.15", "from_the_nearest_atom_with_the_most_spin_Å": 2.16, "neighbours": "3 Zn at 1.95 to 1.98 Å and 1 Mo at 2.16 Å", "spin_on_each_atom": {"HSE06": 0.016, "DD-PBE0": 0.016, "r²SCAN": 0.018, "PBEsol": 0.018, "PBEsol on the mesh": 0.018}, "isotropic_a_MHz": {"HSE06": 2.47, "DD-PBE0": 2.35, "r²SCAN": -0.54, "PBEsol": 1.69, "PBEsol on the mesh": 1.71}, "core's_part_of_a_in_HSE06_MHz": 0.06, "axial_b_MHz": {"HSE06": -1.89, "DD-PBE0": -1.86, "r²SCAN": -1.7, "PBEsol": -1.61, "PBEsol on the mesh": -1.63}, "principal_values_in_HSE06_MHz": [4.88, 3.84, -1.31], "axis_of_b_in_HSE06": "1.00 0.00 0.00", "quadrupole_coupling_eQVzz/h_MHz": {"HSE06": 0.47, "DD-PBE0": 0.45, "r²SCAN": 0.34, "PBEsol": 0.22, "PBEsol on the mesh": 0.24}, "η_in_HSE06": 1.0}, {"nucleus": "¹⁷O", "count": 2, "place_Å": "1.61 2.88 2.29", "from_the_nearest_atom_with_the_most_spin_Å": 4.02, "neighbours": "4 Zn at 1.94 to 1.98 Å", "spin_on_each_atom": {"HSE06": 0.002, "DD-PBE0": 0.002, "r²SCAN": 0.003, "PBEsol": 0.004, "PBEsol on the mesh": 0.004}, "spin_in_its_sphere_in_HSE06": {"p": 0.002}, "isotropic_a_MHz": {"HSE06": -2.27, "DD-PBE0": -2.35, "r²SCAN": -3.17, "PBEsol": -4.37, "PBEsol on the mesh": -4.26}, "core's_part_of_a_in_HSE06_MHz": 0.25, "axial_b_MHz": {"HSE06": -0.52, "DD-PBE0": -0.53, "r²SCAN": -0.57, "PBEsol": -0.65, "PBEsol on the mesh": -0.66}, "principal_values_in_HSE06_MHz": [-3.3, -1.8, -1.71], "axis_of_b_in_HSE06": "0.13 0.73 0.67", "quadrupole_coupling_eQVzz/h_MHz": {"HSE06": -0.34, "DD-PBE0": -0.35, "r²SCAN": -0.32, "PBEsol": -0.33, "PBEsol on the mesh": -0.35}, "η_in_HSE06": 0.94}], "agreement_between_methods": {"about": "Each is against HSE06. The overlap is 1 − Σ|s − s′|/Σ(|s| + |s′|) over all atoms, and is 1 where their spins are the same. The counts and the mean are over the shells above that have a principal value of 5 MHz or more in HSE06, and the mean is of the changes' sizes, in the principal value whose axis lies nearest to that of HSE06's largest. DD-PBE0 has nearly HSE06's share of exact exchange in this host, so their agreement is little test.", "DD-PBE0": {"overlap_of_the_atoms'_spins": 1.0, "shells_with_the_same_sign_of_a": "6 of 6", "same_strongest_shell": true, "mean_change_in_the_largest_principal_value_percent": 2}, "r²SCAN": {"overlap_of_the_atoms'_spins": 0.98, "shells_with_the_same_sign_of_a": "6 of 6", "same_strongest_shell": true, "mean_change_in_the_largest_principal_value_percent": 21}, "PBEsol": {"overlap_of_the_atoms'_spins": 0.94, "shells_with_the_same_sign_of_a": "5 of 6", "same_strongest_shell": true, "mean_change_in_the_largest_principal_value_percent": 40}}, "host_crystal": {"space_group": "P6_3mc", "primitive_cell_Å": ["3.2354 0.0000 0.0000", "-1.6177 2.8020 0.0000", "0.0000 0.0000 5.2115"], "supercell_matrix": [[2, 4, -1], [1, -3, -1], [-4, -3, -1]], "nearest_image_Å": 12.4}, "run_times": ["a rough start in PBEsol or PBEsol+U, an HSE06 relaxation, and the couplings in HSE06 and then in the three other methods, and in PBEsol on a mesh, in VASP (140 atoms): 37,066 s on 32 vCPUs (AMD EPYC)."]}